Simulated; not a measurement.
{"formula": "YMoO3", "space_group": "Pnma", "property": "Bader charges", "method": {"name": "r²SCAN+U (U = 2.7 eV on Mo), with Bader's analysis of the density", "program": "our DFT code", "known_error": "In our tests on over 100 crystals, our DFT code's and VASP's mean charges of an element differed by 0.01 e in the median, and by about 0.3 e at most, in perchlorates, where our DFT code's match a calculation with all the electrons."}, "notes": ["A Bader charge is not an oxidation state: in a salt it's usually smaller, and in an alloy it also counts how the atoms share the space.", "Our own script averages the atoms' charges, and gives any maximum of the density on a bond between two like atoms of a non-metal or metalloid to those atoms.", "The remaining notes are on the crystal's structure and ground state.", "The gap in r²SCAN+U may be too narrow, but a U on Mo or W can also open a gap in a crystal that is really a metal.", "r²SCAN+U can choose the wrong magnetic order, or give one to a crystal that really has none."], "caution": "The crystal's structure or ground state is in some doubt; see the notes after the results.", "values": {"mean_charges_e": {"Y": 2.22, "Mo": 1.92, "O": -1.38}, "mean_basin_volumes_Å3": {"Y": 12.3, "Mo": 12.0, "O": 12.5}}, "structure": {"cell": {"a": 5.802, "b": 7.851, "c": 5.432}, "sites": [["Y", "4c", 0.0679, 0.25, 0.4791], ["Mo", "4a", 0, 0, 0], ["O", "4c", 0.4348, 0.25, 0.6371], ["O", "8d", 0.1915, 0.5669, 0.6839]], "relaxed_in": "r²SCAN+U (U = 2.7 eV on Mo)", "starting_structure": "a calculated one from the Alexandria database"}, "ground_state": {"method": "r²SCAN+U", "program": "our DFT code", "energy_above_hull_meV_per_atom": 0, "magnetic_order": "antiferromagnetic"}, "notes_on_the_results": {"notes": ["The remaining notes are on the crystal's structure and ground state.", "Learned potentials relaxed some other structures of this formula and put them higher, and DFT didn't calculate them, so one may still be lower."]}, "run_times": {"this_property": ["Our DFT code, r²SCAN+U single point with Bader charges (20 atoms, 160 k-points, spin-polarised): 28 s on 16 vCPUs (AMD EPYC)."]}}